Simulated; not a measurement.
{"formula": "NaInSn2Br6", "space_group": "P1", "property": "orbital make-up of the electronic states", "method": {"name": "r²SCAN+rVV10, with Löwdin's projections of the states", "program": "our DFT code", "known_error": "In our tests on 61 crystals, our DFT code and VASP agreed within 0.05 eV on a centre and 1 point on a share nine times in ten, but another choice of orbitals often changes a share by 10 to 60% of itself, and typically moves a centre by 0.1 eV, or by 0.3 for an early metal's d and 0.7 for a metal's p."}, "notes": ["Our DFT code projects the states on free atoms' orbitals, made orthogonal by Löwdin's method, and our own script averages over energy, so counts and shares are approximate.", "A shell's centre is the mean energy of the middle 80% of its filled states, over all its element's atoms, and its marks are the means around their 10% and 90% points. Its count includes its share of the bonds, so a formally empty shell has one too.", "Energies are from the valence-band top, and states are counted down to −17 eV. A shell may have gaps between its marks, so its centre is a mean and needn't be a level. Weight in a distant band can pull a mark far out, and the centre too.", "The shares of the highest filled and the lowest empty state are means over any states that are degenerate with them. Those within 0.3 eV can differ, since a flatter band nearby can outweigh that state.", "The rest of the states lies in shells that aren't named, such as most elements' outer s, or in no orbital, as between the atoms. Most metals' empty p shells aren't projected on, so their neighbours' counts and shares take in part of that weight.", "These states are calculated without spin–orbit coupling, which would split Br 4p, In 5p and Sn 5p.", "The remaining notes are on the crystal's structure and ground state.", "The gap of a halide in r²SCAN+rVV10 is typically 25 to 35% too narrow, by our tests."], "caution": "The crystal's structure or ground state is in some doubt; see the notes after the results.", "structure": {"cell": {"a": 6.966, "b": 8.202, "c": 7.146, "alpha": 67.89, "beta": 66.8, "gamma": 68.21}, "sites": [["Na", "1a", 0, 0, 0], ["In", "1a", 0.5668, 0.509, 0.4239], ["Sn", "1a", 0.3346, 0.285, 0.0817], ["Sn", "1a", 0.816, 0.8052, 0.6329], ["Br", "1a", 0.1613, 0.7141, 0.778], ["Br", "1a", 0.0856, 0.6337, 0.3357], ["Br", "1a", 0.341, 0.1879, 0.754], ["Br", "1a", 0.5712, 0.9388, 0.2216], ["Br", "1a", 0.7209, 0.3819, 0.8468], ["Br", "1a", 0.9314, 0.1207, 0.3714]], "relaxed_in": "r²SCAN+rVV10", "starting_structure": "a calculated one from the Alexandria database"}, "values": {"filled_shells": {"In 5s": {"electrons_per_atom": 2.0, "centre_eV": -2.14, "lower_mark_eV": -4.1, "upper_mark_eV": -0.1}, "In 5p": {"electrons_per_atom": 0.8, "centre_eV": null, "lower_mark_eV": null, "upper_mark_eV": -1.3}, "Sn 5s": {"electrons_per_atom": 1.9, "centre_eV": -4.93, "lower_mark_eV": -7.7, "upper_mark_eV": -0.4}, "Sn 5p": {"electrons_per_atom": 1.5, "centre_eV": null, "lower_mark_eV": null, "upper_mark_eV": -0.8}, "Br 4p": {"electrons_per_atom": 5.4, "centre_eV": -2.11, "lower_mark_eV": -3.9, "upper_mark_eV": -0.9}}, "shares_within_0.3_eV_of_the_valence_band_top_percent": {"Br 4p": 54, "In 5s": 25, "Sn 5s": 12, "Sn 5p": 7, "In 5p": 1, "the rest": 2}, "shares_within_0.3_eV_of_the_conduction_band_bottom_percent": {"Sn 5p": 54, "In 5p": 23, "Br 4p": 11, "Sn 5s": 1, "the rest": 11}, "shares_of_the_highest_filled_state_percent": {"Br 4p": 52, "In 5s": 40, "Sn 5s": 4, "Sn 5p": 2, "In 5p": 1, "the rest": 1}, "shares_of_the_lowest_empty_state_percent": {"Sn 5p": 51, "In 5p": 27, "Br 4p": 9, "Sn 5s": 1, "the rest": 12}}, "ground_state": {"method": "r²SCAN+rVV10", "program": "our DFT code", "energy_above_hull_meV_per_atom": 49, "magnetic_order": "none"}, "notes_on_the_results": {"notes": ["Part of In 5p lies far down, among the s bands, which pull its lower mark down to −14.5 eV, and can pull its centre too, which comes out at −4.35 eV, so neither is given as a value.", "Part of Sn 5p lies far down, among the s bands, which pull its lower mark down to −13.5 eV, and can pull its centre too, which comes out at −3.71 eV, so neither is given as a value.", "The remaining notes are on the crystal's structure and ground state.", "The crystal's relaxation moved far from the starting structure."]}, "run_times": {"this_property": ["Our DFT code, r²SCAN+rVV10 single point with density of states (10 atoms, 4×4×4 k-mesh, 648-point k-mesh for the density of states): 47 s on 16 vCPUs (AMD EPYC)."]}}